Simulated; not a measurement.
{"formula": "LaZrTi", "space_group": "P4/nmm", "property": "Bader charges", "method": {"name": "r²SCAN, with Bader's analysis of the density", "program": "our DFT code", "known_error": "In our tests on over 100 crystals, our DFT code's and VASP's mean charges of an element differed by 0.01 e in the median, and by about 0.3 e at most, in perchlorates, where our DFT code's match a calculation with all the electrons."}, "notes": ["A Bader charge is not an oxidation state: in a salt it's usually smaller, and in an alloy it also counts how the atoms share the space.", "Our own script averages the atoms' charges, and gives any maximum of the density on a bond between two like atoms of a non-metal or metalloid to those atoms.", "Electrons between the atoms, as in an electride, count as an atom's unless the density has a maximum there."], "values": {"mean_charges_e": {"La": 0.22, "Zr": -0.27, "Ti": 0.05}, "mean_basin_volumes_Å3": {"La": 31.0, "Zr": 26.8, "Ti": 17.4}}, "structure": {"origin_choice": 2, "cell": {"a": 3.508, "c": 12.223}, "sites": [["La", "2c", 0.25, 0.25, 0.1142], ["Zr", "2c", 0.25, 0.25, 0.6896], ["Ti", "2c", 0.25, 0.25, 0.4525]], "relaxed_in": "r²SCAN", "starting_structure": "a calculated one from the Alexandria database"}, "ground_state": {"method": "r²SCAN", "program": "our DFT code", "energy_above_hull_meV_per_atom": 115, "magnetic_order": "none"}, "run_times": {"this_property": ["Our DFT code, r²SCAN single point with Bader charges (6 atoms, 588 k-points): 28 s on 4 vCPUs (AMD EPYC)."]}}